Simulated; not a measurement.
{"formula": "Rb2Mo2O7", "space_group": "Ama2", "property": "electric field gradients and quadrupole couplings", "method": {"name": "r²SCAN", "program": "dft", "known_error": "In our tests on 74 crystals, 83 quadrupole couplings of various elements lay typically 10% from the measured ones, and within 25% four times in five, though small ones can be far off."}, "notes": ["The gradients are for atoms at rest. Vzz is the tensor's principal value of largest size. A coupling is the size of eQVzz/h, for the isotope's tabulated quadrupole moment Q (Stone, IAEA, INDC(NDS)-0833, 2021). A site's number counts its element's sites in the structure's order.", "The remaining notes are on the crystal's structure and ground state.", "A real form can lie above another if it is made at high pressure or temperature. DFT can also misrank two forms, as r²SCAN puts rutile above anatase, and hcp Co above bcc.", "In a wide-gap oxide of Ti, V, Nb, Ta, Mo or W, the gap in r²SCAN is typically 0 to 15% below the measured edge of absorption, by our tests."], "caution": "Some of these results are doubtful; see the notes after them.", "values": {"sites": {"Rb1": {"Vzz_1e21_V_per_m2": -2.79, "asymmetry": 0.01, "Vzz_axis": "along b", "isotope": "87Rb", "quadrupole_coupling_size_MHz": 8.99, "highest_NQR_line_MHz": 4.5}, "Rb2": {"Vzz_1e21_V_per_m2": -2.6, "asymmetry": 0.33, "Vzz_axis": "at 47° to its shortest bond (to O)", "isotope": "87Rb", "quadrupole_coupling_size_MHz": 8.38, "highest_NQR_line_MHz": 4.26}, "Rb3": {"Vzz_1e21_V_per_m2": -5.59, "asymmetry": 0.75, "Vzz_axis": "along c", "isotope": "87Rb", "quadrupole_coupling_size_MHz": 18.1, "highest_NQR_line_MHz": 9.84}, "Rb4": {"Vzz_1e21_V_per_m2": -1.73, "asymmetry": 0.39, "Vzz_axis": "along a", "isotope": "87Rb", "quadrupole_coupling_size_MHz": 5.59, "highest_NQR_line_MHz": 2.87}, "Mo1": {"Vzz_1e21_V_per_m2": 7.53, "asymmetry": 0.17, "isotope": "95Mo", "quadrupole_coupling_size_MHz": 4.01, "highest_NQR_line_MHz": 1.2}, "Mo2": {"Vzz_1e21_V_per_m2": -3.78, "asymmetry": 0.51, "isotope": "95Mo", "quadrupole_coupling_size_MHz": 2.01, "highest_NQR_line_MHz": 0.576}, "Mo3": {"Vzz_1e21_V_per_m2": -3.25, "asymmetry": 0.54, "isotope": "95Mo", "quadrupole_coupling_size_MHz": 1.73, "highest_NQR_line_MHz": 0.493}, "O1": {"Vzz_1e21_V_per_m2": 1.44, "asymmetry": 0.07, "isotope": "17O", "quadrupole_coupling_size_MHz": 0.89, "highest_NQR_line_MHz": 0.267}, "O2": {"Vzz_1e21_V_per_m2": -1.24, "asymmetry": 0.2, "isotope": "17O", "quadrupole_coupling_size_MHz": 0.766, "highest_NQR_line_MHz": 0.228}, "O3": {"Vzz_1e21_V_per_m2": 5.59, "asymmetry": 0.3, "isotope": "17O", "quadrupole_coupling_size_MHz": 3.46, "highest_NQR_line_MHz": 1.02}, "O4": {"Vzz_1e21_V_per_m2": -2.38, "asymmetry": 0.92, "isotope": "17O", "quadrupole_coupling_size_MHz": 1.47, "highest_NQR_line_MHz": 0.394}, "O5": {"Vzz_1e21_V_per_m2": 2.54, "asymmetry": 0.94, "isotope": "17O", "quadrupole_coupling_size_MHz": 1.57, "highest_NQR_line_MHz": 0.421}, "O6": {"Vzz_1e21_V_per_m2": 3.55, "asymmetry": 0.15, "isotope": "17O", "quadrupole_coupling_size_MHz": 2.2, "highest_NQR_line_MHz": 0.657}, "O7": {"Vzz_1e21_V_per_m2": -2.38, "asymmetry": 0.65, "isotope": "17O", "quadrupole_coupling_size_MHz": 1.47, "highest_NQR_line_MHz": 0.412}, "O8": {"Vzz_1e21_V_per_m2": 3.46, "asymmetry": 0.01, "isotope": "17O", "quadrupole_coupling_size_MHz": 2.14, "highest_NQR_line_MHz": 0.643}}}, "structure": {"cell": {"a": 11.918, "b": 12.881, "c": 10.267}, "sites": [["Rb", "4a", 0, 0, 0], ["Rb", "4b", 0.25, 0.0166, 0.2406], ["Rb", "4b", 0.25, 0.2486, 0.479], ["Rb", "4b", 0.25, 0.2876, 0.9991], ["Mo", "4a", 0, 0, 0.5652], ["Mo", "4b", 0.25, 0.0327, 0.7898], ["Mo", "8c", 0.0136, 0.2473, 0.7323], ["O", "4b", 0.25, 0.024, 0.9608], ["O", "4b", 0.25, 0.1621, 0.7414], ["O", "8c", 0.0317, 0.1421, 0.6085], ["O", "8c", 0.0383, 0.2053, 0.891], ["O", "8c", 0.1014, 0.3498, 0.6878], ["O", "8c", 0.1113, 0.4814, 0.9619], ["O", "8c", 0.1237, 0.2068, 0.2261], ["O", "8c", 0.1238, 0.4719, 0.2329]], "relaxed_in": "r²SCAN", "starting_structure": "a measured one from the Crystallography Open Database"}, "ground_state": {"method": "r²SCAN", "program": "dft", "energy_above_hull_meV_per_atom": 6, "magnetic_order": "none"}, "notes_on_the_results": {"notes": ["Where the asymmetry is near 1, Vzz's sign and axis say little.", "The remaining notes are on the crystal's structure and ground state.", "The crystal lies 6 meV per atom above another structure of this formula, one built by analogy with a form of K₂Mo₂O₇, in space group P-1."]}, "run_times": {"this_property": ["r²SCAN single point with electric field gradients (44 atoms, 60 k-points): 42 s on 16 vCPUs (AMD EPYC)."]}}